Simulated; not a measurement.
{"formula": "AgAlSeS", "space_group": "Cc", "property": "lattice thermal conductivity", "of": {"temperature_K": 600}, "method": {"name": "the phonons' Boltzmann equation with three-phonon, four-phonon and isotope scattering, and wave-like tunnelling between branches, on forces from r²SCAN", "program": "The DFT code, phono3py 4.13 and FourPhonon 1.3, with our own scripts for the force constants", "known_error": "In our tests near 300 K, some in PBEsol, crystals that were too anharmonic for this method or had imaginary modes came out at 0.3 to 4 times the measured value."}, "notes": ["Se and S are ordered here on sites with like surroundings, over which a real sample may mix them at random. The conductivity is the ordered model's. Scattering by disorder is left out, so the disordered alloy's may be several times lower, above all where it mixes unlike masses.", "Wavevectors q are in the reciprocal axes of the conventional cell.", "The remaining notes are on the crystal's structure and ground state.", "r²SCAN puts Cu's and Ag's filled d levels too high, so such a compound's gap is typically 0.6 to 1.1 eV too narrow, and can close."], "caution": "Some of these results are doubtful; see the notes after them.", "structure": {"cell": {"a": 8.291, "b": 8.303, "c": 6.677, "beta": 127.36}, "sites": [["Ag", "4a", 0, 0.1414, 0], ["Al", "4a", 0.016, 0.3799, 0.5011], ["Se", "4a", 0.1545, 0.1399, 0.747], ["S", "4a", 0.1173, 0.4013, 0.2543]], "relaxed_in": "r²SCAN", "starting_structure": "a calculated one, made by putting other elements into a structure from the Materials Project or the Crystallography Open Database and relaxing it with the learned potential PET-OMat"}, "values": {"conductivity_W_per_m_K": null}, "ground_state": {"method": "r²SCAN", "program": "dft", "energy_above_hull_meV_per_atom": 4, "magnetic_order": "none"}, "notes_on_the_results": {"notes": ["The conductivity isn't settled, since at 600 K the calculated widths of its phonons are on average 10.7% of their frequencies, and we trust this perturbation theory only up to 8%. Without four-phonon scattering, whose calculated rates are unsure once they are so high, the mean width would be 6.8%. The fitted force constants give no imaginary phonon.", "The solution itself came to 0.49 W/(m K), as a mean over directions. That and the figures below may be far off, and count as no values. In our tests, crystals that were too anharmonic mostly came out at 0.4 to 0.9 times their measured conductivities, but CuI at 4 times. The force constants were fitted to the forces in 178 randomly displaced supercells, with Born charges found by perturbation theory with r²SCAN.", "By direction, the solution came to 0.51 W/(m K) along a, 0.46 along b and 0.55 along c, and its principal values are 0.46, 0.46 and 0.55. The lowest lies along b.", "The heat capacity is 1.77 MJ/(m³ K). In displacements as large as classical thermal motion's, the cubic forces are 29% of the harmonic ones. The strongest bonds set that figure, which says little of a loosely held atom. Over all the modes, most of which carry little heat, the phonons' widths are on average 10.7% of their frequencies, and would be 6.8% without four-phonon scattering. Four-phonon collisions make 39% of the scattering of those that carry the heat.", "Half of the heat is carried by phonons below 33 cm⁻¹, and nine tenths below 346, in a spectrum that reaches 472 and whose widest gap runs from 284 to 341. Half is carried by free paths of over 2.7 nm, in modes that hold 1.1% of the heat capacity. Half is carried by phonons that are faster than 1.6 km/s, and half by those that live longer than 1.8 ps. These medians follow whichever modes still carry the heat, so more scattering can raise them.", "By frequency, in steps of 50 cm⁻¹ from zero, the shares of the heat are 63, 10, 8, 4, 2, 2, 1, 3 and 5%, with 1% above 450. By branch, counted from the lowest at each wavevector, the first 6 carry 25, 23, 10, 4, 6 and 4%, and the other 18 together 29%.", "These are the 8 modes with the largest shares of the heat on this mesh of 1,782 wavevectors, each with its number of equivalent wavevectors, its frequency, speed and lifetime, and their joint share: branch 1 at q = (1/9, 0, 0), ×2, 10 cm⁻¹, 1.8 km/s, 66 ps, 3.7%; branch 2 at q = (1/9, 1/9, −1/11), ×4, 16 cm⁻¹, 2.4 km/s, 19 ps, 3.0%; branch 2 at q = (1/9, 0, −1/11), ×2, 10 cm⁻¹, 2.0 km/s, 34 ps, 2.2%; branch 1 at q = (1/9, 1/9, 0), ×4, 13 cm⁻¹, 2.0 km/s, 19 ps, 2.1%; branch 1 at q = (1/9, 0, −1/11), ×2, 9 cm⁻¹, 2.1 km/s, 27 ps, 1.9%; branch 2 at q = (0, 1/9, 0), ×2, 12 cm⁻¹, 2.5 km/s, 19 ps, 1.8%; branch 2 at q = (0, 1/9, 1/11), ×4, 14 cm⁻¹, 2.2 km/s, 13 ps, 1.7%; branch 3 at q = (1/9, 0, −1/11), ×2, 24 cm⁻¹, 4.1 km/s, 5.6 ps, 1.5%. The modes nearest Γ also stand for the longer waves that the mesh misses, so their shares, and those of the lowest frequencies, depend on the mesh. The four-phonon rates are sampled at random, so the lifetime and share of a mode that is scattered mostly that way can be far off.", "It would be 47% higher without four-phonon scattering, the same with one isotope of each element, and the same by relaxation times, which treat every collision as resisting the flow. Tunnelling between modes gives 41% of it, or 0.20 W/(m K), which is left out of the shares of the heat above. Our own correction for the longest sound waves, which phono3py's mesh samples poorly, gives 7% of the conductivity. In grains of 100 nm, whose walls scatter every phonon, it is 0.45 W/(m K), or 92% as much. Of the heat in those grains, tunnelling aside, half is carried below 41 cm⁻¹ and nine tenths below 353, and the lowest three branches carry 52%. With the bulk crystal's tunnelling, the conductivity within such a grain is 0.46 W/(m K) along a, 0.43 along b and 0.51 along c. Tunnelling isn't calculated again for the mean values without four-phonon scattering, with one isotope of each element and in grains, but is held at 0.20 W/(m K).", "By the fitted force constants, the lowest optical mode at Γ is 32 cm⁻¹, moving the atoms mostly along a, with 75% of its kinetic energy on Ag and 17% on Se; and the lowest mode of the waves that double the cell, at q = (1/2, 1/2, 1/2), is 29 cm⁻¹, with 66% of its kinetic energy on Ag and 26% on Se. Under 40 cm⁻¹ the fit can be off by tens of cm⁻¹, and can hide a weak instability.", "At 600 K its phonons are strongly damped. Heat then also shifts their frequencies, which is left out, and can change the value by a third or more.", "A separate calculation of its harmonic spectrum, by frozen waves, found no imaginary mode at its own wavevectors."]}, "run_times": {"this_property": ["Drawing of randomly displaced supercells: 1 s on 4 vCPUs (AMD EPYC).", "r²SCAN single point, 94 runs: from 5 s (32 atoms, 12 k-points) to 22 s (40 atoms, 16 k-points) on 16 vCPUs (AMD EPYC), summing to 18 min.", "r²SCAN single point, 88 runs: from 11 s (24 atoms, 9 k-points) to 36 s (40 atoms, 6 k-points) on 4 vCPUs (AMD EPYC), summing to 31 min.", "r²SCAN DFPT permittivity and Born charges with their ground state (8 atoms, 80 k-points, further k-points of its own for the field's response): 33 s on 16 vCPUs (AMD EPYC).", "phono3py and FourPhonon, phonon Boltzmann transport with three-phonon scattering and randomly sampled four-phonon processes, after a fit of force constants to given forces (8 atoms, 1,782 three-phonon q-points): 5.8 min on 16 vCPUs (AMD EPYC).", "Together these used 8.7 vCPU-hours."]}}